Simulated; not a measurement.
{"formula": "Ni3Sn", "space_group": "P6_3/mmc", "property": "plasma frequency and Fermi velocity", "method": {"name": "r²SCAN", "program": "The DFT code and BoltzTraP2 26.3.1", "known_error": "In our tests on 28 metals, its plasma frequencies missed the measured ones by 13% in the median and were mostly too high, most of all in the magnets Fe and FeSn, at 1.7 and 2.6 times the measured."}, "notes": ["BoltzTraP2 interpolated the bands from 189 irreducible k-points. The sums over the Fermi surface are at 300 K, without spin–orbit coupling. The plasma frequency is Drude's, unscreened. All electrons are taken to have one mean free path λ, which isn't calculated. Correlations that make electrons heavier are left out."], "structure": {"cell": {"a": 5.245, "c": 4.207}, "sites": [["Ni", "6h", 0.8406, 0.6812, 0.25], ["Sn", "2c", "1/3", "2/3", 0.25]], "relaxed_in": "r²SCAN", "starting_structure": "a measured one from the Crystallography Open Database"}, "values": {"plasma_frequency_eV": 4.1, "rms_fermi_velocity_1e5_m_per_s": 3.93, "resistivity_times_mean_free_path_1e-16_ohm_m2": 12.8, "lowest_plasma_frequency_eV": 3.37, "highest_plasma_frequency_eV": 5.25, "resistivity_times_mean_free_path_along_best_axis_1e-16_ohm_m2": 7.57, "resistivity_times_mean_free_path_along_worst_axis_1e-16_ohm_m2": 19.4}, "ground_state": {"method": "r²SCAN", "program": "dft", "energy_above_hull_meV_per_atom": 8, "magnetic_order": "none"}, "notes_on_the_results": {"notes": ["The plasma frequency is 3.37 eV in the ab plane and 5.25 along c, with a root mean square of 4.10.", "The resistivity times λ is 19.4 × 10⁻¹⁶ Ω m² in the ab plane and 7.57 along c, with a harmonic mean of 12.8."]}, "run_times": {"this_property": ["r²SCAN single point with band energies, 2 runs (8 atoms, 640 k-points): 20 s (bands at 72 k-points) and 28 s (bands at 189 k-points) on 4 vCPUs (AMD EPYC).", "r²SCAN single point with band energies (8 atoms, 640 k-points, bands at 320 k-points): 6 s on 16 vCPUs (AMD EPYC).", "BoltzTraP2, band interpolation and Boltzmann transport, 2 runs (8 atoms, 8 bands): 6 s (72 irreducible k-points) and 7 s (189 irreducible k-points) on 4 vCPUs (AMD EPYC).", "Together these used 5.7 vCPU-minutes."]}}